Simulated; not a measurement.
{"formula": "Mg8RhCu2", "space_group": "C2/m", "property": "orbital make-up of the electronic states", "method": {"name": "r²SCAN, with Löwdin's projections of the states", "program": "our DFT code", "known_error": "In our tests on 61 crystals, our DFT code and VASP agreed within 0.05 eV on a centre and 1 point on a share nine times in ten, but another choice of orbitals often changes a share by 10 to 60% of itself, and typically moves a centre by 0.1 eV, or by 0.3 for an early metal's d and 0.7 for a metal's p."}, "notes": ["Our DFT code projects the states on free atoms' orbitals, made orthogonal by Löwdin's method, and our own script averages over energy, so counts and shares are approximate.", "A shell's centre is the mean energy of the middle 80% of its filled states, over all its element's atoms, and its marks are the means around their 10% and 90% points. Its count includes its share of the bonds, so a formally empty shell has one too.", "Energies are from the Fermi level, and states are counted down to −12 eV. A shell may have gaps between its marks, so its centre is a mean and needn't be a level. Weight in a distant band can pull a mark far out, and the centre too.", "Densities of states are of both spins, and are converged to about 5%, except beside narrow peaks and in dips. Those at the Fermi level are averaged over about 0.1 eV, so beside a steep edge they take in its tail."], "caution": "Some of these results are doubtful; see the notes after them.", "values": {"filled_shells": {"Rh 4d": {"electrons_per_atom": 9.0, "centre_eV": -2.09, "lower_mark_eV": -3.0, "upper_mark_eV": -1.1}, "Cu 3d": {"electrons_per_atom": 9.9, "centre_eV": -3.2, "lower_mark_eV": -3.6, "upper_mark_eV": -2.7}}, "states_at_the_fermi_level_per_eV_per_atom": 0.34, "mean_states_per_eV_per_atom_in_ranges_from_the_fermi_level": {"−1.5 to 0 eV": 0.4, "−0.3 to 0 eV": 0.36, "0 to 0.3 eV": 0.36, "0 to 1.5 eV": 0.31}, "shares_at_the_fermi_level_percent": {"Rh 4d": 11, "Cu 3d": 2, "the rest": 87}, "states_at_the_fermi_level_per_eV_per_atom_of_its_element": {"Rh 4d": 0.4, "Cu 3d": 0.041}}, "structure": {"cell": {"a": 14.793, "b": 4.492, "c": 6.486, "beta": 111.63}, "sites": [["Mg", "4i", 0.1044, 0, 0.4417], ["Mg", "4i", 0.1669, 0, 0.9336], ["Mg", "4i", 0.3204, 0, 0.7466], ["Mg", "4i", 0.4736, 0, 0.2205], ["Rh", "2a", 0, 0, 0], ["Cu", "4i", 0.3119, 0, 0.3243]], "relaxed_in": "r²SCAN", "starting_structure": "a calculated one from the Alexandria database"}, "ground_state": {"method": "r²SCAN", "program": "our DFT code", "energy_above_hull_meV_per_atom": 67, "magnetic_order": "none"}, "notes_on_the_results": {"notes": ["Within 1.5 eV of the Fermi level the density of states, per eV and atom and averaged over about 0.1 eV, is highest (0.54) at the lower end of that range. Within 1.5 eV of the Fermi level it is lowest (0.27) at the upper end of that range.", "The rest of the states lies in shells that aren't named, such as most elements' outer s, or in no orbital, as between the atoms. At the Fermi level it is so large that the named shells are a poor description. Most metals' empty p shells aren't projected on, so their neighbours' counts and shares take in part of that weight."]}, "run_times": {"this_property": ["Our DFT code, r²SCAN single point with density of states (11 atoms, 384 k-points, 2,475-point k-mesh for the density of states): 51 s on 16 vCPUs (AMD EPYC)."]}}